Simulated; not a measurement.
{"formula": "Eu4Bi2O", "space_group": "I4/mmm", "property": "optical response and colour of a metal", "method": {"name": "r²SCAN+rVV10", "program": "dft", "known_error": "In our tests on 21 metals, its reflectance near 633 nm missed the measured one by 4 percentage points in the median, but by 19 to 28 in copper, TiN and AuAl₂, and in an earlier test by 38 in VN."}, "notes": ["The spectrum is that of independent particles, without local fields or spin–orbit coupling. The free electrons' damping isn't calculated, but taken as 0.1 eV. The transitions between bands are smeared by 0.1 eV, and their lifetimes, which would smooth peaks and dips, are left out.", "A reflectance is a flat surface's at normal incidence, and the colour is that of its mirror reflection in daylight. They and ε are means over polarisations. The film is free-standing and has that mean ε, and the sunlight is AM1.5G. The sphere is far smaller than the wavelength, and a value for a range is a mean over photon energy.", "These are the figures of the magnetic order that is given, and can change much with that order. The plasma energy and colour can be far off if the moments are false. r²SCAN+rVV10 misplaces the f levels of Eu, so the transitions from or to them are unreliable.", "The remaining notes are on the crystal's structure and ground state.", "r²SCAN can make the volume of a compound of divalent Eu 5% too small."], "caution": "Some of these results are doubtful; see the notes after them.", "values": {"unscreened_plasma_energy_of_free_electrons_eV": null, "polarisation_of_plasmon_and_onset": "none, as they are those of the mean ε", "lowest_plasmon_eV": null, "interband_onset_eV": null, "reflectance_percent": {"450 nm": 36, "550 nm": 32, "633 nm": 30, "650 nm": 30}, "permittivity_at_633_nm": {"ε1": 8.8, "ε2": 5.7}, "interband_ε2": {"0.5 eV": 16, "0.75 eV": 15, "1 eV": 11, "1.25 eV": 5.9, "1.5 eV": 5.9, "2 eV": 5.8, "3 eV": 10, "5 eV": 8.1}, "colour_CIELAB": {"L*": 64, "a*": -1, "b*": -5, "C*": 5}, "sunlight_absorbed_by_an_opaque_piece_percent": 67, "daylight_through_a_10_nm_film_percent": 48, "width_of_hyperbolic_range_eV": 0.0, "absorption_of_a_small_sphere_in_water_um2_per_um3": {"400 to 700 nm": 10, "700 to 1350 nm": 6.0}, "mean_interband_ε2_from_800_to_2500_nm": 10}, "structure": {"cell": {"a": 4.887, "c": 16.964}, "sites": [["Eu", "4c", 0, 0.5, 0], ["Eu", "4e", 0, 0, 0.1639], ["Bi", "4e", 0, 0, 0.3603], ["O", "2a", 0, 0, 0]], "relaxed_in": "r²SCAN+rVV10", "starting_structure": "a calculated one from the Materials Project"}, "ground_state": {"method": "r²SCAN+rVV10", "program": "dft", "energy_above_hull_meV_per_atom": 0, "magnetic_order": "ferromagnetic", "kind_of_order_is_decided_in_this_method": false}, "notes_on_the_results": {"notes": ["In this method it is a semimetal, whose few free carriers depend on how the Fermi level is smeared. Their plasma energy comes out about 0.5 eV, which is too rough to count as a value, and the plasmon gets none either.", "Up to 8 eV, the mean ε₂ of the transitions between bands has a local peak of 10 at 2.9 eV. It is already over 1 at 0.3 eV, the lowest energy that is looked at, so no onset is given.", "At 633 nm, depending on the polarisation, it reflects 31% across c and 29% along c, a contrast of 2 points.", "Between 0.5 and 5 eV, a small sphere of it in water absorbs with its most prominent peak at 1.08 eV, where its cross-section for each volume is 7.2 μm² per μm³ and ε is 4.4 + 8.5i for the polarisation that absorbs most. By 5 eV that cross-section has risen further, to 46. The sphere's plasmon needs ε₁ near −3.5 and a small ε₂.", "From 5.56 eV to 5.95 eV, ε₁ is negative for one polarisation and positive for another, and that is the widest of several such stretches. But to count as hyperbolic it has to be larger in size than ε₂ in both, and no such range is 0.05 eV wide. Within that stretch it comes nearest at 5.84 eV, where ε is −2.3 + 6.4i across c and 1.1 + 6.9i along c.", "The remaining notes are on the crystal's structure and ground state.", "The magnetic order is undecided, since the lowest states are too close to rank with confidence.", "r²SCAN puts europium's filled 4f states too high, which often closes a gap, and then makes its magnetic order unreliable. In that functional the crystal's electrons nearly fill whole bands, so the real one may well be a semiconductor.", "Spin–orbit coupling takes the ground state's density of states at the Fermi level from 0.07 to 0.17 per eV per atom.", "r²SCAN+rVV10 can choose the wrong magnetic order in a metal."]}, "run_times": {"this_property": ["r²SCAN+rVV10 single point with independent-particle optics (7 atoms, 392 k-points, 104 empty bands, spin-polarised): 61 min on 4 vCPUs (AMD EPYC)."]}}